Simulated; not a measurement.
{"material": "amorphous SiO₂/largely crystalline HfO₂ with an oxide layer of 75% Sn and 25% Tm", "family": "dipole layers between amorphous silica and largely crystalline hafnia", "design": {"dopant": "Sn", "codopant": "Tm", "share": 25}, "added_cations_1e14_per_cm2": {"Sn": 5.44, "Tm": 1.81}, "method": "Learned potentials made this structure. NEP89 quenched the two films, and PET-MAD relaxed them, and then, with every mass set to 25 u, melted the middle of the stack at 5000 K, held it at 3200 K for 4.5 ps, cooled it to 1400 K in 9 ps and then to 100 K, and relaxed it. r²SCAN in our DFT code at 500 eV (PAW, Γ point, dipole correction) then relaxed it for up to 12 steps, towards 0.12 eV/Å. Atoms tagged 0 stayed where the potentials put them, and those tagged 2 moved as one body. The undoped stacks' and crystalline oxides' values were calculated beforehand in our DFT code, with the same PAW files. A threshold shift is the vacuum step of a blank, which is the same stack with a layer of HfO₂, less this stack's. The learned potential is poor for open 4f shells, so it melted Lu in place of Tm, and only the DFT relaxation tells the two apart. There Tm is trivalent, with its 4f electrons held in the core, so their levels are left out of the gap.", "check_against_measurements": "This method missed its check: for six elements, differences between mean shifts were 0.32 V off, where 0.25 was allowed and predicting no change gives 0.44. That supports a large change's direction, and not its size. The other quantities are unchecked. No measured shift was compared for Sn. No measured shift was compared for Tm.", "limits": "There is no silicon channel, gate metal or fixed charge, and the layer was put at the interface by hand. The potentials have no explicit long-range electrostatics. PET-MAD's energies favour large dipoles more than r²SCAN's do, so it probably exaggerates differences between layers. The slab's free faces can set its gap. The melt's height is fixed by an assumed volume for each oxide, which the added thickness mostly repeats.", "note": "This is one small glass. Its step scatters from glass to glass by 0.6 to 1.2 V, depending on the layer, so only the mean of many is a prediction. A state's shares are as our DFT code divides it among the atoms, and another division would give other shares.", "caution": "Some of these results are doubtful; see the notes after them.", "zero_of_the_shifts": "The blank only adds HfO₂ to HfO₂, which should shift nothing, yet its vacuum step lies 0.26 ± 0.05 V from that of the stack with no layer, for an unknown cause. So the zero of these shifts is unsure by about that much, and those from the blank were mostly more negative than the measured ones. This layer's mean shift is negative from the blank and positive from the stack with no layer, so the calculation doesn't show which way it moves a threshold.", "threshold_shift_of_all_cells_V": {"mean": -0.07, "standard_error": 0.075, "cells": 117, "mean_from_the_stack_with_no_layer": 0.19}, "r2SCAN": {"vacuum_step_hafnia_less_silica_eV": -1.536, "slab_gap_eV": 3.078, "highest_filled_state_shares": {"O": 0.96, "Si": 0.0, "Hf": 0.03, "Sn": 0.01, "Tm": 0.0}, "lowest_empty_state_shares": {"O": 0.58, "Si": 0.02, "Hf": 0.06, "Sn": 0.34, "Tm": 0.01}, "threshold_shift_V": 0.036, "largest_force_left_eV_per_angstrom": 0.09, "dopants": {"Sn": {"effective_coordination_number": 5.16, "oxygen_bond_angstrom": 2.038, "share_of_its_oxygens_on_Si": 0.32, "share_of_its_oxygens_on_Hf": 0.6}, "Tm": {"effective_coordination_number": 6.14, "oxygen_bond_angstrom": 2.256, "share_of_its_oxygens_on_Si": 0.27, "share_of_its_oxygens_on_Hf": 0.73}}, "Si_O_Si_bridges": 42, "oxygens_on_one_Si": 12, "O_O_bonds": 0}, "structure_from_the_learned_potentials": {"cell_angstrom": [10.5, 10.5, 29.0], "elements": "O Si O O O O Si O O O Si O O O Si O O Si O Si O Si O O O Si O Si Si O Si Si O O O O Si O O O O O Si O O O O O Si Si Si Si O O O O O O O O Si O O Si Si Si O O Si O Si O O Hf O Hf Hf Hf Hf O Hf O Hf Hf O O Hf O Hf O Hf O Hf O O Hf O O O Hf O Hf O O O O O O O O O O Hf O O O O O O O O O O O Hf Hf Hf O Hf O O Hf O O O O Hf O Hf O Hf O O O Sn O O O O O O O O O Sn O Sn Sn Sn Tm Sn O O O O O Tm", "tags": "01010000100110100100010101110100001000111101111011010101101111101001001111221122122112121211222211111221222112212122211112221221111212111222212111111111111111111111111", "positions_angstrom": [[2.121, 7.28, 5.07], [6.307, 8.579, 9.775], [10.264, 1.556, 7.805], [2.29, 10.236, 14.06], [2.691, 8.242, 7.559], [8.355, 8.876, 6.624], [4.831, 10.38, 5.954], [0.05, 10.174, 5.844], [6.474, 1.793, 11.032], [6.27, 8.581, 8.192], [0.687, 0.964, 6.581], [2.468, 9.287, 11.214], [1.584, 2.544, 9.649], [10.127, 7.461, 5.441], [1.577, 7.942, 11.215], [0.096, 8.623, 7.857], [5.405, 4.219, 6.22], [5.718, 5.735, 9.989], [1.073, 3.748, 7.41], [0.381, 2.865, 8.564], [3.674, 9.359, 5.375], [9.396, 2.811, 11.039], [3.021, 3.514, 5.547], [7.368, 5.076, 16.868], [0.8, 4.905, 5.086], [6.65, 3.349, 11.534], [7.79, 7.531, 16.089], [1.753, 1.252, 13.611], [0.868, 6.426, 5.654], [6.434, 4.336, 10.286], [1.425, 3.586, 5.834], [3.498, 0.993, 8.176], [4.831, 1.484, 5.48], [4.603, 10.494, 7.546], [7.287, 9.768, 10.285], [6.742, 6.724, 6.463], [9.913, 8.779, 6.395], [4.023, 2.496, 7.778], [3.577, 0.667, 9.781], [2.67, 4.166, 11.486], [7.292, 10.489, 12.765], [9.398, 9.399, 14.869], [6.857, 8.356, 6.706], [4.484, 5.94, 11.028], [2.225, 6.748, 12.074], [9.653, 3.385, 9.509], [6.673, 7.048, 10.211], [1.055, 6.288, 7.272], [3.297, 5.539, 12.047], [8.029, 5.95, 15.678], [1.317, 7.613, 8.162], [5.796, 10.452, 13.482], [0.813, 2.128, 5.431], [0.224, 8.363, 12.019], [2.126, 0.716, 7.324], [4.673, 10.346, 12.278], [2.297, 1.623, 12.123], [6.137, 9.443, 5.71], [9.002, 1.209, 10.982], [1.347, 7.349, 9.736], [3.89, 9.998, 10.895], [0.267, 3.138, 11.823], [2.109, 2.325, 14.714], [5.452, 5.758, 6.833], [7.53, 0.551, 11.247], [3.242, 7.932, 6.042], [4.287, 6.706, 6.226], [4.791, 8.844, 10.23], [4.372, 2.923, 6.235], [5.309, 5.519, 8.44], [1.756, 2.877, 11.238], [9.673, 5.877, 15.783], [7.569, 0.802, 16.173], [2.77, 5.446, 19.408], [2.536, 3.339, 21.909], [4.286, 4.754, 22.395], [5.842, 8.228, 16.372], [9.314, 3.044, 19.756], [4.286, 10.001, 22.408], [6.04, 5.866, 22.115], [7.89, 5.878, 18.662], [9.535, 3.336, 21.913], [0.786, 4.751, 22.395], [2.379, 8.985, 19.636], [6.252, 9.638, 17.966], [2.536, 0.614, 22.112], [9.347, 8.491, 19.838], [4.285, 8.627, 23.88], [2.441, 2.39, 19.891], [7.782, 3.378, 23.868], [6.118, 8.492, 19.728], [4.856, 3.639, 15.713], [9.537, 2.085, 23.497], [2.535, 8.587, 21.925], [4.282, 3.382, 23.866], [0.787, 9.999, 22.408], [1.14, 2.664, 17.438], [9.544, 7.067, 18.442], [7.402, 5.518, 14.258], [2.968, 6.613, 15.761], [4.328, 1.858, 20.421], [7.788, 4.751, 22.398], [0.786, 6.185, 23.926], [7.722, 9.812, 20.192], [4.286, 0.942, 23.925], [6.033, 3.341, 21.911], [6.034, 8.589, 21.925], [1.244, 4.343, 20.105], [7.674, 4.527, 20.153], [0.787, 0.941, 23.927], [0.789, 3.38, 23.866], [5.588, 1.413, 14.135], [2.536, 7.332, 23.504], [3.881, 1.249, 16.486], [7.792, 6.185, 23.928], [9.536, 0.608, 22.117], [6.038, 0.614, 22.114], [9.511, 4.429, 18.301], [1.334, 9.018, 17.841], [4.486, 4.806, 20.305], [0.567, 9.709, 20.262], [9.537, 5.864, 22.11], [9.534, 8.585, 21.924], [4.286, 6.186, 23.924], [5.678, 3.059, 19.819], [7.785, 9.999, 22.41], [6.036, 2.089, 23.495], [7.751, 7.282, 20.222], [2.875, 3.097, 16.444], [7.538, 1.988, 20.009], [0.131, 0.818, 13.534], [2.537, 2.09, 23.494], [4.307, 9.278, 20.166], [2.535, 5.866, 22.11], [9.237, 1.756, 18.125], [9.234, 9.694, 18.147], [0.408, 0.554, 18.355], [7.786, 0.94, 23.93], [9.538, 7.332, 23.504], [0.786, 8.627, 23.88], [6.038, 7.334, 23.506], [9.415, 2.928, 15.276], [7.781, 8.626, 23.882], [5.033, 6.511, 15.505], [5.523, 4.917, 14.315], [1.882, 7.138, 19.791], [6.077, 7.075, 18.301], [5.671, 3.776, 12.718], [1.768, 4.798, 15.846], [3.682, 5.493, 13.643], [2.412, 0.59, 18.822], [3.807, 8.412, 16.542], [0.449, 1.835, 20.04], [8.232, 3.525, 11.882], [5.755, 1.814, 16.03], [0.506, 0.348, 16.316], [7.574, 0.643, 18.375], [0.533, 9.177, 13.76], [10.42, 4.086, 16.514], [2.593, 10.078, 16.288], [9.404, 0.962, 15.266], [5.741, 9.337, 14.662], [6.154, 2.164, 17.959], [3.416, 3.459, 18.458], [1.369, 7.933, 15.214], [3.076, 6.069, 17.589], [10.057, 8.143, 16.628]]}, "structure_after_r2SCAN": {"cell_angstrom": [10.5, 10.5, 29.0], "elements": "O Si O O O O Si O O O Si O O O Si O O Si O Si O Si O O O Si O Si Si O Si Si O O O O Si O O O O O Si O O O O O Si Si Si Si O O O O O O O O Si O O Si Si Si O O Si O Si O O Hf O Hf Hf Hf Hf O Hf O Hf Hf O O Hf O Hf O Hf O Hf O O Hf O O O Hf O Hf O O O O O O O O O O Hf O O O O O O O O O O O Hf Hf Hf O Hf O O Hf O O O O Hf O Hf O Hf O O O Sn O O O O O O O O O Sn O Sn Sn Sn Tm Sn O O O O O Tm", "tags": "01010000100110100100010101110100001000111101111011010101101111101001001111221122122112121211222211111221222112212122211112221221111212111222212111111111111111111111111", "positions_angstrom": [[2.121, 7.28, 5.07], [6.297, 8.562, 9.774], [10.264, 1.556, 7.805], [2.244, 10.197, 13.996], [2.691, 8.242, 7.559], [8.355, 8.876, 6.624], [4.831, 10.38, 5.954], [0.05, 10.174, 5.844], [6.472, 1.779, 10.989], [6.27, 8.581, 8.192], [0.687, 0.964, 6.581], [2.451, 9.272, 11.186], [1.58, 2.525, 9.633], [10.127, 7.461, 5.441], [1.572, 7.921, 11.19], [0.096, 8.623, 7.857], [5.405, 4.219, 6.22], [5.721, 5.721, 9.986], [1.073, 3.748, 7.41], [0.381, 2.865, 8.564], [3.674, 9.359, 5.375], [9.388, 2.794, 11.025], [3.021, 3.514, 5.547], [7.291, 5.027, 16.756], [0.8, 4.905, 5.086], [6.644, 3.329, 11.505], [7.724, 7.486, 16.0], [1.699, 1.205, 13.544], [0.868, 6.426, 5.654], [6.46, 4.334, 10.265], [1.425, 3.586, 5.834], [3.498, 0.993, 8.176], [4.831, 1.484, 5.48], [4.603, 10.494, 7.546], [7.28, 9.743, 10.292], [6.742, 6.724, 6.463], [9.913, 8.779, 6.395], [4.023, 2.496, 7.778], [3.572, 0.662, 9.772], [2.634, 4.159, 11.436], [7.282, 10.508, 12.757], [9.315, 9.324, 14.746], [6.857, 8.356, 6.706], [4.484, 5.904, 11.026], [2.237, 6.746, 12.059], [9.652, 3.388, 9.507], [6.663, 7.037, 10.221], [1.055, 6.288, 7.272], [3.274, 5.512, 12.016], [7.962, 5.908, 15.577], [1.317, 7.613, 8.162], [5.768, 10.45, 13.44], [0.813, 2.128, 5.431], [0.206, 8.321, 11.971], [2.126, 0.716, 7.324], [4.658, 10.332, 12.242], [2.288, 1.594, 12.081], [6.137, 9.443, 5.71], [8.998, 1.192, 10.961], [1.354, 7.312, 9.723], [3.874, 9.981, 10.868], [0.258, 3.102, 11.818], [2.025, 2.286, 14.643], [5.452, 5.758, 6.833], [7.524, 0.542, 11.226], [3.242, 7.932, 6.042], [4.287, 6.706, 6.226], [4.774, 8.824, 10.205], [4.372, 2.923, 6.235], [5.309, 5.519, 8.44], [1.741, 2.855, 11.218], [9.602, 5.821, 15.69], [7.496, 0.746, 16.1], [2.694, 5.321, 19.279], [2.454, 3.239, 21.811], [4.204, 4.653, 22.297], [5.776, 8.177, 16.295], [9.253, 2.974, 19.656], [4.203, 9.9, 22.311], [5.958, 5.765, 22.017], [7.821, 5.802, 18.571], [9.452, 3.235, 21.815], [0.703, 4.65, 22.297], [2.302, 8.891, 19.541], [6.17, 9.577, 17.886], [2.453, 0.513, 22.015], [9.274, 8.408, 19.739], [4.202, 8.526, 23.782], [2.366, 2.273, 19.822], [7.7, 3.278, 23.77], [6.041, 8.409, 19.639], [4.805, 3.597, 15.668], [9.454, 1.984, 23.399], [2.453, 8.487, 21.827], [4.2, 3.281, 23.768], [0.705, 9.899, 22.311], [1.046, 2.587, 17.316], [9.471, 6.993, 18.345], [7.338, 5.49, 14.155], [2.918, 6.548, 15.649], [4.258, 1.757, 20.334], [7.706, 4.651, 22.301], [0.703, 6.085, 23.828], [7.644, 9.722, 20.1], [4.204, 0.842, 23.828], [5.951, 3.241, 21.813], [5.951, 8.488, 21.828], [1.144, 4.256, 20.015], [7.606, 4.438, 20.054], [0.704, 0.841, 23.829], [0.706, 3.279, 23.768], [5.549, 1.415, 14.076], [2.454, 7.232, 23.406], [3.794, 1.206, 16.404], [7.709, 6.085, 23.831], [9.453, 0.508, 22.02], [5.956, 0.513, 22.017], [9.43, 4.352, 18.182], [1.236, 8.945, 17.75], [4.402, 4.709, 20.207], [0.49, 9.605, 20.171], [9.455, 5.763, 22.013], [9.452, 8.484, 21.826], [4.204, 6.086, 23.826], [5.61, 2.958, 19.744], [7.702, 9.898, 22.313], [5.954, 1.989, 23.398], [7.679, 7.195, 20.123], [2.792, 3.063, 16.359], [7.472, 1.898, 19.935], [0.086, 0.755, 13.44], [2.454, 1.989, 23.397], [4.228, 9.19, 20.072], [2.452, 5.765, 22.012], [9.156, 1.683, 18.045], [9.144, 9.615, 18.055], [0.322, 0.476, 18.254], [7.704, 0.84, 23.832], [9.455, 7.231, 23.406], [0.704, 8.526, 23.782], [5.956, 7.234, 23.408], [9.322, 2.846, 15.165], [7.699, 8.525, 23.784], [4.987, 6.481, 15.398], [5.479, 4.855, 14.271], [1.848, 7.037, 19.636], [6.011, 7.011, 18.2], [5.639, 3.738, 12.669], [1.669, 4.746, 15.736], [3.627, 5.419, 13.612], [2.329, 0.498, 18.709], [3.735, 8.326, 16.478], [0.371, 1.741, 19.948], [8.221, 3.496, 11.873], [5.668, 1.75, 15.978], [0.402, 0.25, 16.206], [7.501, 0.566, 18.298], [0.486, 9.143, 13.7], [10.334, 4.01, 16.389], [2.523, 10.005, 16.222], [9.307, 0.884, 15.149], [5.684, 9.338, 14.618], [6.078, 2.08, 17.894], [3.303, 3.344, 18.385], [1.322, 7.89, 15.134], [3.067, 5.913, 17.454], [9.982, 8.079, 16.522]]}, "notes_on_the_results": {"known_limit": "Where our DFT code holds a lanthanide's 4f shell in the core, it uses pslibrary's PAW files with an added f projector. That projector was set by agreement with VASP, so a repeat in VASP isn't wholly independent. "}, "run_times": ["melt and quench of 2 cells with the learned potential PET-MAD, 64 runs (167 atoms): 2,134 to 5,450 s each on 4 vCPUs (AMD EPYC, Intel Xeon).", "r²SCAN relaxation in our DFT code, 127 runs (167 atoms): 148 to 1,973 s each on 16 vCPUs (AMD EPYC, Intel Xeon).", "HSE06 single point in our DFT code, 4 runs (167 atoms): 492 to 807 s each on 16 vCPUs (AMD EPYC)."]}